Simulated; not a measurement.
{"formula": "KAl2(PO4)2(OH)·4H2O", "space_group": "Pba2", "property": "electronic permittivity and Born charges", "method": {"name": "HSE06 perturbation theory, with the ions held, on the structure from r²SCAN+rVV10", "program": "dft", "known_error": "In our tests of HSE06 on 19 crystals without moments, the electronic permittivity was typically 2% from the measured one, and at worst 35% too low, but no tested crystal was molecular or hydrogen-bonded."}, "notes": ["The indices and the reflectance, at normal incidence, hold well below the gap and above the vibrations, and the polarisability is by Clausius and Mossotti's relation. A single permittivity is a mean over directions, and the single index and the reflectance follow from the mean electronic permittivity. The principal indices are listed lowest first, and the birefringence is their spread.", "Tensors have x along a and y in the plane of a and b, and a Born tensor is that of the atom at its site's listed position, with a row for each direction of the field. An element's sites are numbered in the structure's order.", "The structure's stability wasn't tested in HSE06.", "The remaining notes are on the crystal's structure and ground state.", "The gap in r²SCAN+rVV10 is typically 20 to 30% too narrow, by our tests."], "values": {"electronic_permittivity": 2.38, "refractive_index": 1.54, "principal_refractive_indices": [1.539, 1.542, 1.549], "birefringence": 0.01, "reflectance_below_the_gap": 0.046, "electronic_polarisability_Å3_per_formula_unit": 18.6, "electronic_permittivity_tensor": [[2.38, 0, 0], [0, 2.4, 0], [0, 0, 2.37]], "born_charges_e": [{"site": "K", "mean": 1.22, "tensor": [[1.39, -0.07, 0], [-0.04, 1.3, 0], [0, 0, 0.99]]}, {"site": "Al", "mean": 3.05, "tensor": [[3.05, -0.11, 0.21], [-0.19, 3.09, -0.1], [-0.13, -0.02, 3.01]]}, {"site": "H1", "mean": 0.4, "tensor": [[0.43, 0.03, 0], [0.02, 0.44, 0], [0, 0, 0.34]]}, {"site": "H2", "mean": 0.62, "tensor": [[0.91, -0.09, 0.3], [-0.07, 0.39, -0.06], [0.36, -0.09, 0.55]]}, {"site": "H3", "mean": 0.69, "tensor": [[1.04, -0.18, 0.43], [-0.24, 0.42, -0.1], [0.5, -0.08, 0.6]]}, {"site": "H4", "mean": 0.65, "tensor": [[0.41, 0.23, -0.07], [0.17, 1.08, -0.32], [-0.07, -0.4, 0.48]]}, {"site": "H5", "mean": 0.61, "tensor": [[0.39, -0.11, -0.07], [-0.16, 0.95, 0.27], [-0.09, 0.33, 0.48]]}, {"site": "P", "mean": 3.4, "tensor": [[3.22, 0.44, -0.01], [0.21, 3.38, 0.02], [-0.14, -0.05, 3.6]]}, {"site": "O1", "mean": -1.31, "tensor": [[-1.37, 0.23, 0], [0.25, -1.32, 0], [0, 0, -1.25]]}, {"site": "O2", "mean": -1.63, "tensor": [[-2.33, -0.17, -0.39], [-0.18, -1.18, -0.14], [-0.35, -0.11, -1.39]]}, {"site": "O3", "mean": -1.19, "tensor": [[-1.43, 0.1, -0.11], [0.1, -1.05, 0.16], [0.01, 0.17, -1.11]]}, {"site": "O4", "mean": -1.8, "tensor": [[-1.56, -0.17, 0.28], [-0.14, -1.61, 0.24], [0.35, 0.28, -2.23]]}, {"site": "O5", "mean": -1.66, "tensor": [[-1.33, 0.12, -0.02], [0.24, -2.27, 0.52], [-0.02, 0.47, -1.37]]}, {"site": "O6", "mean": -1.71, "tensor": [[-1.61, -0.64, -0.38], [-0.63, -1.95, -0.61], [-0.36, -0.58, -1.58]]}, {"site": "O7", "mean": -1.18, "tensor": [[-0.99, -0.12, 0.14], [-0.13, -1.47, 0.01], [0.14, -0.06, -1.08]]}]}, "measured": ["Measured: refractive index 1.534 (minyulite, at 589 nm, middle principal value).", "Measured: refractive index 1.538 (minyulite, at 589 nm, greatest principal value).", "Measured: refractive index 1.531 (minyulite, at 589 nm, least principal value)."], "structure": {"cell": {"a": 9.239, "b": 9.784, "c": 5.455}, "sites": [["K", "2a", 0, 0, -0.0121], ["Al", "4c", 0.143, 0.3916, 0.0412], ["H", "2b", 0, 0.5, 0.3631], ["H", "4c", 0.0153, 0.7354, 0.3512], ["H", "4c", 0.1501, 0.2217, 0.3891], ["H", "4c", 0.2091, 0.8759, 0.4342], ["H", "4c", 0.2381, 0.5325, 0.4114], ["P", "4c", 0.1466, 0.6744, 0.7867], ["O", "2b", 0, 0.5, 0.1868], ["O", "4c", 0.0195, 0.3294, 0.8025], ["O", "4c", 0.0753, 0.2425, 0.2644], ["O", "4c", 0.1854, 0.7045, 0.5169], ["O", "4c", 0.2141, 0.5361, 0.8564], ["O", "4c", 0.202, 0.7867, 0.9573], ["O", "4c", 0.2288, 0.9519, 0.3199]], "relaxed_in": "r²SCAN+rVV10", "starting_structure": "a calculated one from the Materials Project"}, "ground_state": {"method": "r²SCAN+rVV10", "program": "dft", "energy_above_hull_meV_per_atom": 0, "magnetic_order": "none"}, "notes_on_the_results": {"notes": ["Light that passes straight through the layers has indices of 1.542 and 1.549, which differ by 0.006."]}, "run_times": {"this_property": ["HSE06 single point (54 atoms, 8 k-points): 64 s on 16 vCPUs (Intel Xeon).", "HSE06 DFPT permittivity and Born charges with their ground state (54 atoms, 8 k-points, further k-points of its own for the field's response): 3.4 min on 16 vCPUs (Intel Xeon).", "Together these used 71 vCPU-minutes."]}}